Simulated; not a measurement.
{"fragment": "CH3N(CH)CH2", "formula": "C3H6N", "face": "NiAl(100)", "about": "Part of a network of reactions for the thermal atomic layer deposition of NiAl on itself. The slab was cut from the crystal at rev-vdW-DF2's lattice (a = 2.881 Å), and is 8.6 Å thick, with its lowest 57% of atoms held and Al outermost. In rev-vdW-DF2 its surface energy is 26% above that of the lowest face that was tried, (110), at chemical potentials midway between those of the film's equilibria with its two neighbouring solids. In rev-vdW-DF2's tests of this slab with Cl, CO and an adatom, a finer k-mesh than the energies' moved an energy of adsorption by up to 0.02 eV (1.4%), a wider cell (where the site was the same) by 0.007 eV (0.4%), and more held layers by 0.03 eV (1.9%), where the percentages are of those energies' mean size.", "method": "Plane-wave PAW DFT. rev-vdW-DF2 made the structures and vibrations, from starts that learned potentials proposed, and r²SCAN+rVV10, optB88-vdW and RPBE are single points on those structures. optB88-vdW is close kin to rev-vdW-DF2, so their agreement shows little, and RPBE has no dispersion, so it binds large fragments too weakly. A star marks what is adsorbed. Each fragment is alone in its cell on a clean face, where a film that grows is crowded and rough. Energies are electronic, with no zero-point energy unless they say so. The slab is Al48Ni36, with its lowest 48 atoms held, in a cell of 1.00 nm² by 27.5 Å, with a dipole correction. Its k-mesh is 2×2 shifted for structures and 3×3 shifted for energies, which are extrapolated from a Gaussian smearing of 0.2 eV. Each energy had a search for lower electronic states. rev-vdW-DF2's also tested for a magnet, and the other methods have spin only where it found one. Free molecules and solids were relaxed in rev-vdW-DF2 too, in cells and meshes of their own, and each method has one cutoff for them and the slab. Atoms count as bonded within 1.22 times the sum of their covalent radii plus 0.1 Å, and hollows of different stacking aren't told apart. Wavenumbers are with the slab held still, so by the reduced mass the stretch of a bond to one of its atoms is too low, by up to about half where that atom is much the lighter.", "search": "The learned potential PET-MAD relaxed 112 starts, which were made by docking it at random sites. It then tried 64 changes to the lowest. Another learned potential relaxed 144 more starts. DFT relaxed 2 of the proposed structures.", "known_errors": ["Against 9 binding energies of H, O and small molecules on Ru, Rh and Ir, derived from measurements, the mean absolute error was 0.33 eV (29% of the mean size) in rev-vdW-DF2, 0.49 (43%) in r²SCAN+rVV10, 0.33 (29%) in optB88-vdW and 0.29 (25%) in RPBE. In rev-vdW-DF2, all of them were too strong. RPBE's error is mostly that of NH₃ and two alkanes, which it binds too weakly or not at all. In rev-vdW-DF2, 7 differences between them of over 0.2 eV (0.61 on average) were 25% off, and 100% had the right sign. So rev-vdW-DF2 missed our pass mark (0.2 eV and 25%, with differences under 50% off and 85% right in sign). Trends between faces are barely tested. No measured case had a halogen, a precursor or a large ligand, or was on Mo or a compound.", "A random 75 early fragments were searched again, about three times as hard and from another seed. In rev-vdW-DF2 that found a state over 0.1 eV lower (3% of a mean formation energy) in 6 of them, by at most 0.8 eV. The larger ones among them had had about 50 to 65 starts on PET-MAD, where later ones have 112."], "first_starts_that_became_something_else_on_PET-MAD": {"cyclo[CH2CHN(CH3)]*": 3, "CH3N(C)CH2* + H*": 1}, "formation_energy_eV": {"reaction": "3 CH4(g) + NH3(g) → CH3N(CH)CH2* + 4.5 H2(g)", "rev-vdW-DF2": 1.59, "r²SCAN+rVV10": 1.91, "optB88-vdW": 1.45, "RPBE": 3.05, "range": "1.60 eV, 80% of their mean size (0.46 eV without RPBE)", "signs": "agree"}, "in_rev-vdW-DF2": {"bonded": "C to 2 Al; N to 1 Al; C to 1 Al", "bonds_to_the_slab_Å": {"C1–Al(s)": [2.0, 2.08], "N3–Al(s)": [2.08], "C4–Al(s)": [2.03]}, "own_bonds_Å": {"C1–N3": 1.52, "N3–C4": 1.5, "N3–C7": 1.48}, "bader_charge_e": -2.18, "bader_charges_e": {"C1": -1.01, "N3": -1.13, "C4": -0.35, "C7": 0.29}, "work_function_eV": {"clean": 4.22, "with_it": 3.77}, "largest_move_of_a_slab_atom_Å": 0.23, "poses_and_their_eV_above_it_on_the_structures_mesh": [["C to 2 Al; N to 1 Al; C to 1 Al", 0.0], ["C to 1 Al (×2)", 0.81]], "structure_Å": "C1 0.00 0.00 1.46; H2 -0.41 0.37 2.42; N3 1.07 -1.04 1.76; C4 2.40 -0.37 1.94; H5 2.28 0.47 2.65; H6 3.11 -1.10 2.38; C7 0.68 -1.84 2.95; H8 -0.31 -2.29 2.78; H9 1.42 -2.63 3.12; H10 0.64 -1.18 3.84; Al(s) 0.44 1.49 0.08; Al(s) -1.21 -0.67 0.02; Al(s) 1.25 -2.18 0.03; Al(s) 2.96 0.11 0.05"}, "run_times": ["a search for a fragment's poses with the learned potential PET-MAD (94 atoms): 444 s on 16 vCPUs (AMD EPYC).", "relaxations with a learned potential, and not DFT (94 atoms): 22 s on one shared H100.", "rev-vdW-DF2 relaxation of a slab, 3 runs (84 to 94 atoms): 53 to 307 s each on 16 vCPUs (AMD EPYC, Intel Xeon).", "rev-vdW-DF2 single point on a slab, with a search for lower electronic states, 3 runs (84 to 94 atoms): 37 to 580 s each on 16 vCPUs (AMD EPYC, Intel Xeon).", "r²SCAN+rVV10 single point on a slab, with a search for lower electronic states, 2 runs (84 to 94 atoms): 130 to 404 s each on 16 vCPUs (AMD EPYC, Intel Xeon).", "optB88-vdW single point on a slab, with a search for lower electronic states, 2 runs (84 to 94 atoms): 48 to 73 s each on 16 vCPUs (AMD EPYC, Intel Xeon).", "RPBE single point on a slab, with a search for lower electronic states, 2 runs (84 to 94 atoms): 37 to 44 s each on 16 vCPUs (AMD EPYC, Intel Xeon).", "rev-vdW-DF2 force constants of an adsorbate by finite differences in the DFT code, 2 runs (94 atoms): 398 to 899 s each on 16 vCPUs (AMD EPYC, Intel Xeon)."]}